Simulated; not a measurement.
{"formula": "SnO2", "space_group": "Pa-3", "property": "point defect", "of": {"defect": "Nb on Sn's site"}, "method": {"name": "HSE06 supercell at one k-point, with the atoms held where r²SCAN left them after a search in PBEsol, and corrected for its size", "program": "VASP 6.6.1, with our DFT code for the band gap and the permittivities, and pydefect 0.10.1 for the correction"}, "notes": ["Charges from +1 to −1 were calculated, in a supercell of 96 atoms whose images lie 10.2 Å apart. There, at one mean-value k-point, away from Γ, VASP relaxed nine defect structures with PBEsol, and then, with r²SCAN, the best at each charge that the defect held. A relaxation stops, often at its first step in the second functional, once it is predicted to gain under 4 meV more in the first or 8 meV in the second, and that gain is counted. One that runs out of steps may have up to 50 meV left. The size correction (after Kumagai and Oba) uses a static permittivity of 21.", "Only the nearest neighbours are listed, so longer bonds may be left out.", "The remaining notes are on the crystal's structure and ground state.", "The gap of an oxide of Zn, Cd, In or tetravalent Sn in r²SCAN is often half the real one."], "caution": "Some of these results are doubtful; see the notes after them.", "values": {"host_band_gap_eV": 2.57, "stable_charges": [1, 0], "transition_levels": [{"charges": "+1/0", "above_valence_band_eV": 2.57, "below_conduction_band_eV": 0.0, "kind": "shallow donor"}]}, "structure": {"cell": {"a": 5.101}, "sites": [["Sn", "4a", 0, 0, 0], ["O", "8c", 0.3397, 0.3397, 0.3397]], "relaxed_in": "r²SCAN", "starting_structure": "a calculated one from the Materials Project"}, "ground_state": {"method": "r²SCAN", "program": "our DFT code", "energy_above_hull_meV_per_atom": 99, "magnetic_order": "none"}, "notes_on_the_results": {"notes": ["VASP then ran HSE06 on two of the defect's structures and on the perfect cell, with the atoms held. Those are the states that were stable in r²SCAN or might become so, with any other spin that lay lowest in PBEsol but that neither of the two could hold, and the hybrid hasn't tested any other charge. The valence-band top is the perfect cell's highest level, moved by r²SCAN's step from its k-point to the true top, and the gap of 2.6 eV is HSE06's by our DFT code. These values leave out spin–orbit coupling, which hardly changes the ground state's gap.", "As the Fermi level rises through the gap, the defect's charge goes from +1 to 0. (+1/0) is shallow: no deeper state of its electron was found, and a hydrogen-like model with a calculated band mass of 0.18 free-electron masses binds it by under 0.01 eV. No negative state was found to be stable in the gap.", "Counting from the valence-band top, the study from r²SCAN's energies, in the same gap, has (+1/0) shallow, under 0.01 eV from the conduction-band bottom by a hydrogen-like model.", "At a charge of +1, it has 7 O at 2.00 to 2.33 Å, where Sn had 6 O at 2.08 Å, and lies 0.3 Å off the site.", "In HSE06 some of the charge is in a band at a charge of 0, so that state is left out.", "Where Nb has a partly filled d or f shell, its levels are less sure, since its structures and spins come from semilocal functionals, and a hybrid too can misplace such a shell. At a charge of −1 the extra electrons spread widely from each of the search's usual starting structures that settled in PBEsol, whose conduction band lies too low. So three distorted starting structures were relaxed again at a k-point where that band lies 1.59 eV higher. None gave a settled structure with those electrons localised in the gap. A DX centre isn't ruled out.", "These further numbers aren't settled. A state at a charge of 0 isn't counted, since some of the charge is in a band. If it is counted, then by HSE06's own states, at +1 and 0, (+1/0) lies 0.88 eV inside the conduction band. The energy of so spread an electron depends on the cell. At its one k-point, the perfect crystal's lowest empty level lies 1.03 eV above the conduction-band bottom, and the electron gains up to 0.12 eV by exchange with itself.", "A shallow level's depth isn't the hybrid's own, since the model takes its mass and permittivity from the study in r²SCAN. HSE06 often makes so wide a gap too narrow, by a few tenths of an eV or, in the widest, by over 2 eV, so levels may lie further from one edge or both than is given, and one just inside the true gap may be missed.", "The remaining notes are on the crystal's structure and ground state.", "The crystal lies 99 meV per atom above another structure of this formula, one from the Materials Project in space group P4_2/mnm."], "on_the_method": {"known_error": "Twenty donors' levels were 0.13 eV from measured ones on average, but the eight deeper than 0.1 eV were 0.3 off and the worst 1.2."}}, "run_times": {"this_property": ["Our DFT code, r²SCAN single point (12 atoms, 5×5×5 k-mesh): 7 s on 4 vCPUs (Intel Xeon).", "Our DFT code, HSE06 single point with band energies (12 atoms, 5×5×5 k-mesh, bands at 1 k-point): 22 s on 16 vCPUs (Intel Xeon).", "Our DFT code, r²SCAN single point with band energies (12 atoms, 128 k-points, bands at 4 k-points): 6 s on 4 vCPUs (Intel Xeon).", "Our DFT code, r²SCAN DFPT Γ-point phonons, permittivity and Born charges with their ground state (12 atoms, 108 k-points, further k-points of its own for the field's response): 27 s on 16 vCPUs (AMD EPYC).", "pydefect, finite-size charge corrections, 10 runs: 2 to 3 s each on 4 vCPUs, summing to 23 s.", "Its runs, timed or not, include those on the perfect crystal, and the semilocal search for the defect's structures."]}}